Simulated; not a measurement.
{"formula": "C18H12N6O4Zn", "space_group": "C2", "property": "point defect", "of": {"defect": "C vacancy", "site": ["C", "4c", 0.1314, 0.4655, 0.5309]}, "method": {"name": "r²SCAN+rVV10 supercell at one k-point, searched from several starting structures in PBEsol, corrected for its size, and set against HSE06's band edges", "program": "VASP 6.6.1, with our DFT code for the band edges and the permittivity, and pydefect 0.10.1 for the correction"}, "notes": ["Only the nearest neighbours are listed, so longer bonds may be left out.", "The remaining notes are on the crystal's structure and ground state.", "The gap in r²SCAN+rVV10 is typically 20 to 30% too narrow, by our tests."], "caution": "Some of these results are doubtful; see the notes after them.", "structure": {"cell": {"a": 13.06, "b": 7.882, "c": 8.172, "beta": 94.35}, "sites": [["Zn", "2a", 0, -0.001, 0], ["C", "4c", 0.0907, 0.2446, 0.2424], ["C", "4c", 0.0887, 0.8967, 0.7168], ["C", "4c", 0.1166, 0.5906, 0.6458], ["C", "4c", 0.1183, 0.7614, 0.6012], ["C", "4c", 0.1314, 0.4655, 0.5309], ["C", "4c", 0.1404, 0.8066, 0.4428], ["C", "4c", 0.1469, 0.5144, 0.3709], ["C", "4c", 0.1545, 0.6835, 0.326], ["C", "4c", 0.1964, 0.3883, 0.1051], ["O", "4c", 0.0603, 0.8422, 0.8549], ["O", "4c", 0.0907, 0.0477, 0.6753], ["N", "4c", 0.1036, 0.1636, 0.1051], ["N", "4c", 0.148, 0.3874, 0.2479], ["N", "4c", 0.1714, 0.2539, 0.0174], ["H", "4c", 0.0385, 0.2057, 0.3318], ["H", "4c", 0.1013, 0.5569, 0.7701], ["H", "4c", 0.13, 0.3324, 0.5646], ["H", "4c", 0.1422, 0.9398, 0.4114], ["H", "4c", 0.1674, 0.7179, 0.2008], ["H", "4c", 0.2483, 0.4878, 0.0736]], "relaxed_in": "r²SCAN+rVV10", "starting_structure": "a measured one from the Crystallography Open Database"}, "values": {"stable_charges": null, "transition_levels": null, "formation_energy_with_fermi_level_at_valence_band_top_eV": null, "formation_energy_with_fermi_level_in_mid_gap_eV": null}, "ground_state": {"method": "r²SCAN+rVV10", "program": "our DFT code", "energy_above_hull_meV_per_atom": 240, "magnetic_order": "none"}, "notes_on_the_results": {"notes": ["Charges from +2 to −2 were calculated, in a supercell of 123 atoms whose images lie 10.8 Å apart. There, at one mean-value k-point, away from Γ, VASP relaxed twelve defect structures with PBEsol, and then, with r²SCAN+rVV10, the best at each charge that the defect held. A relaxation stops, often at its first step in the second functional, once it is predicted to gain under 4 meV more in the first or 8 meV in the second, and that gain is counted. One that runs out of steps may have up to 50 meV left. The size correction (after Kumagai and Oba) uses a static permittivity of 3.1 to 9.5 by axis. Of two sites it is on the one that is lowest at a charge of 0, by 2.20 eV in PBEsol. Its other charges were started only there, and on another site its levels may differ. Of the nine sites that C has, only three were calculated.", "The band edges are HSE06's, by our DFT code, 4.4 eV apart. Aligned by the mean electrostatic potential, HSE06's valence-band top lies 0.37 eV below r²SCAN+rVV10's, and its conduction-band bottom 0.41 eV above r²SCAN+rVV10's, whose gap is 3.61 eV with the supercell's settings. Unless it is said below, a deep level stays put while those edges move, so its depth changes by that edge's shift.", "The defect's levels aren't settled, since the perfect crystal itself may gain by the distortion that the defect sets off.", "What follows is what came out all the same, and none of it is settled. As the Fermi level rises through the gap, the defect's charge goes from +1 to 0. (+1/0) lies 0.29 eV above the valence-band top and 4.10 eV below the conduction-band bottom.", "At a charge of 0, one H atom nearby moves 2.1 Å, into the empty site, and then has 1 C at 1.09 Å, while one other H atom moves 1.5 Å towards the site, and 3 atoms have between them formed 1 C–H bond of 1.09 Å and 1 C–C bond of 1.51 Å. At a charge of +1, with one unpaired electron and 48% of the atoms' spin on two C, one H atom nearby moves 2.1 Å, into the empty site, and then has 1 C at 1.10 Å, while one other H atom moves 1.5 Å towards the site, and 3 atoms have between them formed 1 C–H bond of 1.10 Å and 1 C–C bond of 1.51 Å.", "At a charge of −2 it can rearrange, but the best such structure that was found misses being stable by 0.47 eV where it comes nearest: one H atom nearby moves 1.9 Å away from the site, and then has 1 C at 1.11 Å, while 2 other H atoms move 1.2 to 1.3 Å, and 4 atoms have between them formed 1 C–H bond of 1.11 Å and 1 C–C bond of 1.40 Å.", "Formation energy, not settled: 1.03 eV with the Fermi level in mid-gap (0.73 eV at the valence-band top and 1.03 eV at the conduction-band bottom), with a chemical potential, counted from the element at 0 K, of 0.00 eV for C, in equilibrium with elemental C and solid C₃H₆N₆. By these energies the crystal can't form from H₂, N₂ and O₂ at 1000 K and 1 bar (−0.71 eV for H, −1.03 eV for N and −1.10 eV for O), so, of the growths that its competing phases allow, the one that needs the least of those gases is taken, whether or not it is the best. These energies put the crystal 240 meV per atom above its competing phases of other formulas, so it is taken as level with them, which narrows the chemical potentials' range or fixes them.", "At a charge of +1 the defect can capture an electron from the conduction-band bottom, which frees 4.10 eV. Its luminescence isn't settled, since its levels aren't, so these numbers are only for information. The atoms then move, by 2.3 amu^½ Å in mass-weighted distance, and give 0.48 eV to phonons, so the emission peaks at 3.62 eV. Of that relaxation, 0.25 eV is the correction for the cell's size, mostly for the ions' polarisation beyond it. The motion and its forces are only those within the cell. By the forces that set off that motion, the phonons' mean energy is 126 meV, and so the Huang–Rhys factor is 3.8. That makes the band 0.58 eV wide at half its height in the cold, and 0.58 eV at 300 K. The two states' parabolas cross 6.9 eV up, which is the classical barrier to capture without light. Any error in HSE06's gap passes into these energies.", "At a charge of +2 at least one starting structure didn't settle, or rearranged the whole cell, and is left out. It didn't settle on every site, so a lower one may have been missed.", "These further numbers aren't settled. A state at a charge of −1 isn't counted, since a carrier is too loosely held for this method to be trusted on its energy. If it is counted, then by r²SCAN+rVV10's own states, at +2, +1, 0, −1 and −2, (0/−1) lies 0.12 eV below the conduction-band bottom. A carrier in a wide orbital is counted from its band edge there, and moves with it from r²SCAN to HSE06. The energy of so spread an electron depends on the cell. At its one k-point, the perfect crystal's lowest empty level lies 0.00 eV above the conduction-band bottom.", "The remaining notes are on the crystal's structure and ground state.", "Its volume ends 5% smaller than in the measured structure from which it began. The calculation leaves out thermal and zero-point expansion."], "on_the_method": {"known_error": "This sort of defect wasn't checked systematically, but donors' levels deeper than 0.1 eV were 0.4 eV from measured ones on average, and anion vacancies' 0.6 eV; formation energies were 0.5 eV off for Schottky and Frenkel pairs, nearly all in halides, and a like calculation of neutral oxygen vacancies was 0.8 eV off."}}, "run_times": {"this_property": ["Our DFT code, r²SCAN single point (41 atoms, 24 k-points): 23 s on 4 vCPUs (AMD EPYC).", "Our DFT code, r²SCAN single point (41 atoms, 90 k-points): 21 s on 16 vCPUs (AMD EPYC).", "Our DFT code, r²SCAN single point with band energies, 2 runs (41 atoms, 24 k-points): 12 s (bands at 21 k-points) and 20 s (bands at 43 k-points) on 16 vCPUs (AMD EPYC).", "Our DFT code, HSE06 single point with band energies (41 atoms, 18 k-points, bands at 4 k-points): 97 s on 16 vCPUs (AMD EPYC).", "Our DFT code, r²SCAN single point with band energies (41 atoms, 48 k-points, bands at 4 k-points): 6 s on 16 vCPUs (AMD EPYC).", "Our DFT code, r²SCAN DFPT Γ-point phonons, permittivity and Born charges with their ground state (41 atoms, 24 k-points, further k-points of its own for the field's response): 68 s on 16 vCPUs (AMD EPYC).", "pydefect, finite-size charge corrections, 17 runs: 2 s each on 4 vCPUs (AMD EPYC), summing to 34 s.", "Its runs, timed or not, include those on the perfect crystal, and any on an element, but not those behind its hull of competing phases."]}}